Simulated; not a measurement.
{"formula": "ZnSc2S4", "space_group": "Fd-3m", "property": "point defect", "of": {"defect": "Zn on S's site"}, "method": {"name": "HSE06 supercell at one k-point, with the atoms held where r²SCAN left them after a search in PBEsol, and corrected for its size", "program": "VASP 6.6.1, with our DFT code for the band gap and the permittivities, and pydefect 0.10.1 for the correction", "known_error": "This sort of defect wasn't checked systematically, but donors' levels deeper than 0.1 eV were 0.3 eV from measured ones on average, and anion vacancies' 0.5 eV."}, "notes": ["Only the nearest neighbours are listed, so longer bonds may be left out.", "A shallow level's depth isn't the hybrid's own, since the model takes its mass and permittivity from the study in r²SCAN."], "caution": "Some of these results are doubtful; see the notes after them.", "values": {"host_band_gap_eV": 1.57, "stable_charges": null, "transition_levels": [{"charges": "+2/+1", "above_valence_band_eV": 1.5, "below_conduction_band_eV": 0.07, "kind": "shallow donor"}, {"charges": "+1/0", "above_valence_band_eV": 1.55, "below_conduction_band_eV": 0.02, "kind": "shallow donor"}]}, "structure": {"origin_choice": 2, "cell": {"a": 10.491}, "sites": [["Zn", "8a", 0.125, 0.125, 0.125], ["Sc", "16d", 0.5, 0.5, 0.5], ["S", "32e", 0.2545, 0.2545, 0.2545]], "relaxed_in": "r²SCAN", "starting_structure": "a calculated one from the Materials Project"}, "ground_state": {"method": "r²SCAN", "program": "our DFT code", "energy_above_hull_meV_per_atom": 3, "magnetic_order": "none"}, "notes_on_the_results": {"notes": ["Charges from +2 to −4 were calculated, in a supercell of 56 atoms whose images lie 10.5 Å apart. There, at one mean-value k-point, away from Γ, VASP relaxed 14 defect structures with PBEsol, and then, with r²SCAN, the best at each charge that the defect held. A relaxation stops, often at its first step in the second functional, once it is predicted to gain under 4 meV more in the first or 8 meV in the second, and that gain is counted. One that runs out of steps may have up to 50 meV left. The size correction (after Kumagai and Oba) uses a static permittivity of 15.4.", "VASP then ran HSE06 on two of the defect's structures and on the perfect cell, with the atoms held. Those are the states that were stable in r²SCAN or might become so, and the hybrid hasn't tested any other charge. The valence-band top is the perfect cell's highest level, moved by r²SCAN's step from its k-point to the true top, and the gap of 1.6 eV is HSE06's by our DFT code.", "The study in r²SCAN has these doubts. A separate search, for the crystal's doping limits, found this defect lower, with a formation energy at the valence-band top of −1.83 eV at a charge of +4. So which charges are stable isn't settled, nor is any level or energy that this undercuts. The hybrid ran only on its structures, so a level beside a charge of +4 isn't settled here either.", "As the Fermi level rises through the gap, the defect's charge seems to go from +2 to +1, then 0. (+2/+1) is shallow: no deeper state of its electron was found, and a hydrogen-like model with a calculated band mass of 0.32 free-electron masses binds it by roughly 0.073 eV. (+1/0) is shallow: no deeper state of its electron was found, and a hydrogen-like model with a calculated band mass of 0.32 free-electron masses binds it by roughly 0.018 eV. No negative state was found to be stable in the gap.", "Counting from the valence-band top, the study from r²SCAN's energies, in the same gap, has (+2/+1) shallow, about 0.073 eV from the conduction-band bottom by a hydrogen-like model; (+1/0) shallow, about 0.018 eV from the conduction-band bottom by a hydrogen-like model.", "At a charge of +2, it has 2 Zn at 2.67 to 3.53 Å, 3 Sc at 2.97 to 3.70 Å and 2 S at 2.97 Å, where S had 1 Zn at 2.35 Å and 3 Sc at 2.58 Å, and lies 1.0 Å off the site.", "In HSE06 some of the charge is in a band at a charge of +1, so that state is left out.", "These further numbers aren't settled. A state at a charge of +1 isn't counted, since some of the charge is in a band. If it is counted, then by HSE06's own states, at +2 and +1, (+2/+1) lies 0.21 eV inside the conduction band. The energy of so spread an electron depends on the cell. At its one k-point, the perfect crystal's lowest empty level lies 0.59 eV above the conduction-band bottom, and the electron gains up to 0.11 eV by exchange with itself.", "The remaining notes are on the crystal's structure and ground state.", "Learned potentials relaxed some other structures of this formula and put them higher, and DFT didn't calculate them, so one may still be lower.", "At its size, the gap in r²SCAN is typically 20 to 40% too narrow, by our tests, and can be under half the real one."]}, "run_times": {"this_property": ["Our DFT code, r²SCAN single point (14 atoms, 3×3×3 k-mesh): 7 s on 4 vCPUs (AMD EPYC).", "Our DFT code, HSE06 single point (14 atoms, 4×4×4 k-mesh): 33 s on 16 vCPUs (AMD EPYC).", "Our DFT code, r²SCAN single point with band energies (14 atoms, 4×4×4 k-mesh, bands at 4 k-points): 10 s on 4 vCPUs (AMD EPYC).", "Our DFT code, r²SCAN DFPT Γ-point phonons, permittivity and Born charges with their ground state (14 atoms, 5×5×5 k-mesh, further k-points of its own for the field's response): 49 s on 16 vCPUs (AMD EPYC).", "pydefect, finite-size charge corrections, 14 runs: 2 to 4 s each on 4 vCPUs, summing to 37 s.", "Its runs, timed or not, include those on the perfect crystal, and the semilocal search for the defect's structures."]}}